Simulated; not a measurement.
{"formula": "Fe3Ni4Pt", "space_group": "Pmma", "property": "plasma frequency and Fermi velocity", "method": {"name": "r²SCAN", "program": "The DFT code and BoltzTraP2 26.3.1", "known_error": "In our tests on 28 metals, its plasma frequencies missed the measured ones by 13% in the median and were mostly too high, most of all in the magnets Fe and FeSn, at 1.7 and 2.6 times the measured."}, "notes": ["BoltzTraP2 interpolated the bands from 1254 irreducible k-points. The sums over the Fermi surface are at 300 K, without spin–orbit coupling. The plasma frequency is Drude's, unscreened. All electrons are taken to have one mean free path λ, which isn't calculated. Correlations that make electrons heavier are left out.", "These are the figures of the magnetic order that is given, and can change much with that order.", "The remaining notes are on the crystal's structure and ground state.", "r²SCAN puts the magnetic metals Cr, Fe and Co too low in energy beside many of their compounds, so one that has been made can seem unstable, most of all where that element is among its competing phases.", "r²SCAN can give a metal moments that are too large, or that the real one lacks, and can choose the wrong order."], "structure": {"cell": {"a": 8.305, "b": 5.112, "c": 4.414}, "sites": [["Fe", "2a", 0, 0, 0], ["Fe", "2e", 0.25, 0, 0.3352], ["Fe", "2f", 0.25, 0.5, 0.338], ["Ni", "4h", 0, 0.2421, 0.5], ["Ni", "4k", 0.25, 0.249, 0.8248], ["Pt", "2b", 0, 0.5, 0]], "relaxed_in": "r²SCAN", "starting_structure": "a calculated one from the Alexandria database"}, "values": {"plasma_frequency_eV": 4.82, "rms_fermi_velocity_1e5_m_per_s": 4.44, "resistivity_times_mean_free_path_1e-16_ohm_m2": 13.4, "lowest_plasma_frequency_eV": 4.73, "highest_plasma_frequency_eV": 4.98, "resistivity_times_mean_free_path_along_best_axis_1e-16_ohm_m2": 12.1, "resistivity_times_mean_free_path_along_worst_axis_1e-16_ohm_m2": 14.4, "spin_polarisation_of_current_percent": 82}, "ground_state": {"method": "r²SCAN", "program": "dft", "energy_above_hull_meV_per_atom": 51, "magnetic_order": "ferromagnetic"}, "notes_on_the_results": {"notes": ["The plasma frequency is 4.98 eV along b, 4.74 along a and 4.73 along c, with a root mean square of 4.82.", "The resistivity times λ is 12.1 × 10⁻¹⁶ Ω m² along b, 13.7 along c and 14.4 along a, with a harmonic mean of 13.4.", "The mean plasma frequency is 4.59 eV for the majority spin and 1.45 eV for the minority spin, which add in squares. In these sums the two spins have 0.14 and 0.39 states per eV and atom, with root-mean-square velocities of 8.21 and 1.57 × 10⁵ m/s. With one relaxation time, the current's spin polarisation is 82%, in favour of the majority spin."]}, "run_times": {"this_property": ["r²SCAN single point with band energies, 16 runs (16 atoms, 448 k-points, spin-polarised): from 28 s (bands at 160 k-points) to 1.8 min (bands at 209 k-points) on 16 vCPUs, summing to 16 min.", "BoltzTraP2, band interpolation and Boltzmann transport, 4 runs (16 atoms): from 16 s (19 bands, 80 irreducible k-points) to 25 s (20 bands, 1,254 irreducible k-points) on 4 vCPUs (AMD EPYC), summing to 83 s.", "Together these used 4.4 vCPU-hours."]}}